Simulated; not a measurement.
{"formula": "C6H7N3O2", "space_group": "P2_1/c", "property": "Bader charges", "method": {"name": "r²SCAN+rVV10, with Bader's analysis of the density", "program": "our DFT code", "known_error": "In our tests on over 100 crystals, our DFT code's and VASP's mean charges of an element differed by 0.01 e in the median, and by about 0.3 e at most, in perchlorates, where our DFT code's match a calculation with all the electrons."}, "notes": ["Sites are numbered by element in the order of the structure's list, and are given only where an element's atoms differ by 0.05 e or more.", "A Bader charge is not an oxidation state: in a salt it's usually smaller, and in an alloy it also counts how the atoms share the space.", "Our own script averages the atoms' charges, and gives any maximum of the density on a bond between two like atoms of a non-metal or metalloid to those atoms.", "The remaining notes are on the crystal's structure and ground state.", "In a crystal of molecules, the gap in r²SCAN+rVV10 was typically 35 to 45% narrower than by G₀W₀ in our tests."], "values": {"mean_charges_e": {"C": 0.23, "H": 0.3, "O": -0.57, "N": -0.79}, "charges_of_unlike_sites_e": {"C1": -0.01, "C2": 0.51, "C3": -0.01, "C4": 0.0, "C5": 0.35, "C6": 0.53, "H1": 0.07, "H2": 0.48, "H3": 0.09, "H4": 0.09, "H5": 0.45, "H6": 0.48, "H7": 0.47, "N1": -1.28, "N2": -1.28, "N3": 0.21}, "mean_basin_volumes_Å3": {"C": 9.4, "H": 4.3, "O": 16.0, "N": 12.7}}, "structure": {"cell": {"a": 4.447, "b": 10.563, "c": 14.013, "beta": 104.45}, "sites": [["C", "4e", 0.0059, 0.0271, 0.329], ["C", "4e", 0.0132, 0.0643, 0.232], ["C", "4e", 0.1953, 0.0865, 0.4078], ["C", "4e", 0.2233, 0.1566, 0.219], ["C", "4e", 0.4008, 0.1834, 0.3954], ["C", "4e", 0.4224, 0.2176, 0.2984], ["H", "4e", 0.1532, 0.0465, 0.6608], ["H", "4e", 0.2055, 0.5506, 0.4132], ["H", "4e", 0.193, 0.0617, 0.4824], ["H", "4e", 0.2317, 0.1831, 0.145], ["H", "4e", 0.3594, 0.0421, 0.8352], ["H", "4e", 0.2069, 0.6626, 0.6637], ["H", "4e", 0.3496, 0.69, 0.7885], ["O", "4e", 0.2431, 0.6679, 0.5274], ["O", "4e", 0.4495, 0.708, 0.9374], ["N", "4e", 0.1763, 0.507, 0.3469], ["N", "4e", 0.3842, 0.6911, 0.7198], ["N", "4e", 0.4238, 0.7572, 0.5199]], "relaxed_in": "r²SCAN+rVV10", "starting_structure": "a measured one from the Crystallography Open Database"}, "ground_state": {"method": "r²SCAN+rVV10", "program": "our DFT code", "energy_above_hull_meV_per_atom": 319, "magnetic_order": "none"}, "run_times": {"this_property": ["Our DFT code, r²SCAN+rVV10 single point with Bader charges (72 atoms, 72 k-points): 42 s on 16 vCPUs (Intel Xeon)."]}}